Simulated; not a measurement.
{"molecule": "TaO(OH)", "what": "The cross section and rate for the ionisation of hydroxooxotantalum by electrons, with its polarisability, in the gas", "formula": "HO2Ta", "ligands": {"OH": "hydroxo"}, "about": "Each species is calculated as one molecule in vacuum, in its lowest form found. Molecules are chosen to fill series, and some have never been made.", "series": ["The ions of MO(OH), in the gas", "The ions of Ta(O)X, in the gas", "The ions of TaOₙ(OH), in the gas", "The ions of TaO(OH)ₙ, in the gas"], "method": {"structure": "The lowest form found of the neutral, a singlet, from starts that the learned potential OrbMol-v2 proposed. It was relaxed in ωB97X-D3(BJ), in PySCF.", "cross_section": "The binary-encounter-Bethe (BEB) model of Kim and Rudd (Phys. Rev. A 50, 3954), a formula with no fitted constant, on the binding and kinetic energies of Hartree–Fock orbitals from PySCF 2.15.1. Those are in def2-TZVP. The level with the largest share (93%) of the orbital that ωB97X-D3(BJ)'s ion lacks is moved to ωB97M-V's vertical ionisation energy, as is any that lies above that, and the others keep Hartree–Fock's energies, which are often too deep. The rates depend strongly on those levels, so they're rougher than the peak. It's the total over all the ions that a collision gives, but leaves out excitation followed by autoionisation. Orbitals of like energies are listed together. Atoms beyond Ne have that basis uncontracted, and SBKJC core potentials, after Huo and Kim (Chem. Phys. Lett. 319, 576). Ionisation from those cores is left out.", "on_G₀W₀'s_levels": "The same sum, on ωB97X-D3(BJ)'s orbitals in that basis, with their binding energies from PySCF's G₀W₀ (density-fitted, by analytic continuation), and with no level moved. Each estimates a band of the photoelectron spectrum, without spin–orbit coupling, though beyond about 20 eV a real band often breaks up into satellites. Levels that DFT puts deeper than 40 eV only keep DFT's energies, and are marked so. A level's make-up is Löwdin's, in the free atoms' orbitals. Each spin has levels of its own, which only roughly stand for the ion's multiplets.", "dipole_and_polarisability": "ωB97M-V without its VV10 term, in PySCF, with all electrons in x2c-TZVPPall and diffuse functions. The polarisability is the electronic part alone, from the dipole in small static fields."}, "checks_against_measurements": ["On 1 measured peak cross section of a transition metal's compound, BEB on Hartree–Fock's levels is off by 0.30 Å² (2.0%), but that is too few to judge. BEB on G₀W₀'s levels is off by 9.7%.", "The rates, and the cross sections away from the peak, aren't checked.", "On 23 measured first photoelectron bands of transition metals' compounds (mostly closed shells), G₀W₀ is off by a mean of 0.25 eV (2.6%) and at most 0.7 eV, which passes the limit of 5% that was set beforehand. Their deeper levels aren't checked.", "On 16 measured polarisabilities (of hydrides, halides, three metallocenes and OsO4), ωB97M-V is off by a mean of 0.31 Å³ (3.6%), which passes the limit of 6% that was set beforehand, as do its trends. It had no case like this one, so this counts as unchecked."], "doubts": ["Some of these results are doubtful; see the notes after them."], "vertical_ionisation_energy_eV": {"ωB97M-V": 7.77, "PBE0-D3(BJ)": 7.64, "r²SCAN-D4": 7.58, "B2GP-PLYP-D3(BJ)": 7.52, "CCSD(T)": 7.7}, "Hartree–Fock_orbitals_[binding_eV,kinetic_eV,electrons]": [[8.6, 23.8, 2, "moved to the ionisation energy"], [13.3, 53.2, 4], [13.9, 64.6, 2], [15.0, 55.6, 2], [15.5, 58.2, 2], [19.7, 53.9, 2], [32.5, 81.7, 2], [36.3, 74.9, 2], [50.7, 46.8, 4], [51.7, 45.8, 2], [89.6, 35.9, 2], [559.6, 794.5, 4]], "BEB_cross_section_Å²": {"8 eV": 0.0642, "10 eV": 0.656, "12 eV": 1.18, "15 eV": 2.0, "20 eV": 3.64, "30 eV": 5.82, "50 eV": 7.49, "70 eV": 7.93, "100 eV": 7.81, "200 eV": 6.4, "500 eV": 3.89, "1000 eV": 2.4}, "its_peak": {"eV": 77, "Å²": 7.95}, "BEB_rate_coefficient_for_Maxwellian_electrons_m³_per_s": {"kT = 2 eV": {"value": 6.5e-16, "with_the_methods'_highest_and_lowest_ionisation_energies": [6.5e-16, 7.8e-16]}, "kT = 3 eV": {"value": 3.4e-15, "with_the_methods'_highest_and_lowest_ionisation_energies": [3.4e-15, 3.9e-15]}, "kT = 5 eV": {"value": 1.6e-14, "with_the_methods'_highest_and_lowest_ionisation_energies": [1.6e-14, 1.7e-14]}, "kT = 10 eV": {"value": 6.4e-14, "with_the_methods'_highest_and_lowest_ionisation_energies": [6.4e-14, 6.7e-14]}}, "on_G₀W₀'s_levels": {"G₀W₀_levels_[binding_eV,kinetic_eV,electrons,make-up]": [[7.7, 22.4, 2, "56% Ta 6s, 33% Ta 5d"], [12.2, 60.7, 2, "84% O 2p"], [12.3, 54.5, 2, "77% O 2p, 21% Ta 5d"], [12.5, 60.8, 2, "78% O 2p"], [13.4, 56.4, 2, "86% O 2p"], [13.9, 58.4, 2, "81% O 2p"], [18.1, 55.5, 2, "70% O 2p"], [27.5, 83.4, 2, "81% O 2s"], [31.4, 75.7, 2, "74% O 2s"], [46.2, 46.4, 6, "96% Ta 5p", "DFT's"], [80.5, 36.4, 2, "98% Ta 5s", "DFT's"], [523.4, 793.9, 4, "100% O 1s", "DFT's"]], "BEB_cross_section_Å²": {"8 eV": 0.097, "10 eV": 0.726, "12 eV": 1.28, "15 eV": 2.48, "20 eV": 4.38, "30 eV": 6.73, "50 eV": 8.54, "70 eV": 8.98, "100 eV": 8.79, "200 eV": 7.15, "500 eV": 4.32, "1000 eV": 2.65}, "its_peak": {"eV": 74, "Å²": 8.99}, "BEB_rate_coefficient_for_Maxwellian_electrons_m³_per_s": {"kT = 2 eV": 7.5e-16, "kT = 3 eV": 4e-15, "kT = 5 eV": 1.8e-14, "kT = 10 eV": 7.5e-14}, "agreement": "Its first level, at 7.68 eV, is within 1% of ωB97M-V's vertical ionisation energy without its spin–orbit shift. Its peak is 13% above that on Hartree–Fock's levels, and its rate at kT = 3 eV is 17% above theirs."}, "in_ωB97M-V": {"dipole_moment_D": 2.31, "mean_polarisability_Å³": 10.2}, "atoms_in_ωB97X-D3(BJ)_Å": "Ta 0.000 0.000 0.000; O -1.542 -0.336 -0.632; O -0.093 0.427 1.819; H -0.829 0.486 2.431", "notes_on_the_results": {"doubts": ["In ωB97M-V, TaO(OH) is a mixture of spins (⟨S²⟩ is 0.28, against 0.00 for a pure singlet), and no energy is corrected for that."]}, "run_times": ["ωB97X-D3(BJ) relaxations of a neutral species, with its vibrations, and its single points in four functionals and with spin–orbit coupling, and its ions at that structure, its Hartree–Fock orbitals and its dipole in small fields, in PySCF (4 atoms): 576 s on 4 vCPUs (AMD EPYC).", "ωB97X-D3(BJ) single points of a neutral and its cation, with the neutral's Hartree–Fock orbitals and G0W0 levels, in PySCF (4 atoms): 26 s on 4 vCPUs (AMD EPYC)."]}